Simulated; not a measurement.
{"formula": "Bi2O3", "space_group": "P-42_1c", "property": "orbital make-up of the electronic states", "method": {"name": "r²SCAN, with Löwdin's projections of the states", "program": "our DFT code", "known_error": "In our tests on 61 crystals, our DFT code and VASP agreed within 0.05 eV on a centre and 1 point on a share nine times in ten, but another choice of orbitals often changes a share by 10 to 60% of itself, and typically moves a centre by 0.1 eV, or by 0.3 for an early metal's d and 0.7 for a metal's p."}, "notes": ["Our DFT code projects the states on free atoms' orbitals, made orthogonal by Löwdin's method, and our own script averages over energy, so counts and shares are approximate.", "A shell's centre is the mean energy of the middle 80% of its filled states, over all its element's atoms, and its marks are the means around their 10% and 90% points. Its count includes its share of the bonds, so a formally empty shell has one too.", "What a shell has below the lowest energy that is counted, as in the 2s bands of N, O and F, is left out, so its count can be short.", "Energies are from the valence-band top, and states are counted down to −12 eV, or −17 for Bi 6s. A shell may have gaps between its marks, so its centre is a mean and needn't be a level. Weight in a distant band can pull a mark far out, and the centre too.", "The shares of the highest filled and the lowest empty state are means over any states that are degenerate with them. Those within 0.3 eV can differ, since a flatter band nearby can outweigh that state.", "The rest of the states lies in shells that aren't named, such as most elements' outer s, or in no orbital, as between the atoms.", "These states are calculated without spin–orbit coupling, which would split Bi 6p.", "The remaining notes are on the crystal's structure and ground state.", "A real form can lie above another if it is made at high pressure or temperature. DFT can also misrank two forms, as r²SCAN puts rutile above anatase, and hcp Co above bcc.", "With spin–orbit coupling a gap in r²SCAN is usually too narrow, so it needn't be nearer the real one than the gap without."], "structure": {"cell": {"a": 7.853, "c": 5.633}, "sites": [["Bi", "8e", 0.0272, 0.2586, 0.2427], ["O", "4d", 0, 0.5, 0.4013], ["O", "8e", 0.1789, 0.2114, 0.5474]], "relaxed_in": "r²SCAN", "starting_structure": "a measured one from the Crystallography Open Database"}, "values": {"filled_shells": {"Bi 6s": {"electrons_per_atom": 1.7, "centre_eV": -8.07, "lower_mark_eV": -10.1, "upper_mark_eV": -0.9}, "Bi 6p": {"electrons_per_atom": 1.4, "centre_eV": -3.25, "lower_mark_eV": -4.8, "upper_mark_eV": -0.9}, "O 2p": {"electrons_per_atom": 5.0, "centre_eV": -2.25, "lower_mark_eV": -5.5, "upper_mark_eV": -0.5}}, "shares_within_0.3_eV_of_the_valence_band_top_percent": {"O 2p": 73, "Bi 6s": 15, "Bi 6p": 10, "the rest": 2}, "shares_within_0.3_eV_of_the_conduction_band_bottom_percent": {"Bi 6p": 68, "O 2p": 11, "Bi 6s": 4, "the rest": 17}, "shares_of_the_highest_filled_state_percent": {"O 2p": 73, "Bi 6s": 15, "Bi 6p": 10, "the rest": 2}, "shares_of_the_lowest_empty_state_percent": {"Bi 6p": 71, "O 2p": 8, "Bi 6s": 4, "the rest": 18}}, "ground_state": {"method": "r²SCAN", "program": "our DFT code", "energy_above_hull_meV_per_atom": 8, "magnetic_order": "none"}, "notes_on_the_results": {"notes": ["The remaining notes are on the crystal's structure and ground state.", "The crystal lies 8 meV per atom above another structure of this formula, a measured one (COD 1526458) in space group P2_1/c.", "Without spin–orbit coupling, a wide gap in r²SCAN of an oxide of Bi is typically within about 10% of the measured edge of absorption."]}, "run_times": {"this_property": ["Our DFT code, r²SCAN single point with density of states (20 atoms, 80 k-points, 490-point k-mesh for the density of states): 28 s on 16 vCPUs (AMD EPYC)."]}}